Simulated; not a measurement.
{"formula": "HfPdZnAl", "space_group": "F-43m", "property": "plasma frequency and Fermi velocity", "method": {"name": "r²SCAN", "program": "The DFT code and BoltzTraP2 26.3.1", "known_error": "In our tests on 28 metals, its plasma frequencies missed the measured ones by 13% in the median and were mostly too high, most of all in the magnets Fe and FeSn, at 1.7 and 2.6 times the measured."}, "notes": ["BoltzTraP2 interpolated the bands from 120 irreducible k-points. The sums over the Fermi surface are at 300 K, without spin–orbit coupling. The plasma frequency is Drude's, unscreened. All electrons are taken to have one mean free path λ, which isn't calculated. Correlations that make electrons heavier are left out."], "values": {"plasma_frequency_eV": 5.47, "rms_fermi_velocity_1e5_m_per_s": 7.87, "resistivity_times_mean_free_path_1e-16_ohm_m2": 12.9}, "structure": {"cell": {"a": 6.363}, "sites": [["Hf", "4a", 0, 0, 0], ["Pd", "4c", 0.25, 0.25, 0.25], ["Zn", "4d", 0.75, 0.75, 0.75], ["Al", "4b", 0.5, 0.5, 0.5]], "relaxed_in": "r²SCAN", "starting_structure": "a calculated one from the Alexandria database"}, "ground_state": {"method": "r²SCAN", "program": "dft", "energy_above_hull_meV_per_atom": 79, "magnetic_order": "none"}, "notes_on_the_results": {"notes": ["On their own k-mesh, these sums have 0.30 states per eV and atom at the Fermi level."]}, "run_times": {"this_property": ["r²SCAN single point with band energies, 3 runs (4 atoms, 9×9×9 k-mesh): from 9 s (bands at 56 k-points) to 16 s (bands at 320 k-points) on 4 vCPUs, summing to 38 s.", "BoltzTraP2, band interpolation and Boltzmann transport, 2 runs (4 atoms, 1 band): 6 s (120 irreducible k-points) and 7 s (56 irreducible k-points) on 4 vCPUs (AMD EPYC).", "Together these used 3.4 vCPU-minutes."]}}